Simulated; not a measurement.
{"property": "segregation of a dopant, solute or vacancy to a planar fault", "host": "Os", "host_structure": "hcp", "fault": "I2 stacking fault on (0 0 0 1)", "guest": "Te on a site of Os", "series": ["Guests on sites of Os at the I2 stacking fault on (0 0 0 1) in hcp Os"], "definition": "A segregation energy is that of the cell with the guest at a site, less that with it at the reference, 11.9 Å from the fault's middle. A negative one means that the fault binds the guest.", "method": "r²SCAN, with plane waves and PAW, in a fixed periodic cell of 144 sites, in which the faults lie 26 Å apart and the guest 9.5 Å from its images. The learned potential PET-MAD, which knows no charge, relaxed 15 starts, with the guest or its neighbours pushed off each site. r²SCAN relaxed every atom, from each ideal site, keeping each start's symmetry. The plane waves faded out smoothly about a cutoff of 540 eV, with Gaussian smearing of 0.2 eV, and energies are taken to zero width. It was relaxed on 4×4×1 k-points, and its energy is on 7×7×2. The DFT code's search for lower electronic states ran on each final structure, on the coarser mesh, and included magnetic ones. PBEsol and RPBE repeated the main sites as single points on r²SCAN's structures, at 330 and 330 eV. The structures were scaled by 0.997 for PBEsol and 1.010 for RPBE, which brings the pure host to that functional's own volume. There is no spin–orbit coupling, and no vibration or temperature. Neighbours are listed out to 3.26 Å, or to 1.22 times the nearest one's distance if that is more.", "known_errors": "No segregation energy has been checked directly. The changes that they imply in an intrinsic fault's energy missed their check against four measured alloys of Cu and Ag, with 5 to 10% of solute: all fell, as measured, but the median error was 75% (8 mJ/m²), and the three of Cu fell too far. Wider or longer cells, or denser k-meshes, moved the energies of ten substitutional solutes in nonmagnetic elemental metals by 0.005 eV (5%) on average, and at most by 0.02. Larger cells weren't tried in compounds. A search with three times the starts and no symmetry changed one of 13 cases drawn at random, none of them an interstitial, by over 0.01 eV. That was Ni in TiN, by 0.06, which can leave its site in several directions. A metal's expansion is an estimate, corrected by the finer mesh's stress and a guessed stiffness, and can differ by 0.05 Å from its relaxed structure's.", "doubts": ["Some of these results are doubtful; see the notes after them."], "segregation_energy_on_the_site_nearest_the_fault's_middle_eV": {"r2SCAN": -1.093, "PBEsol": -1.007, "RPBE": -1.017}, "agreement": "The methods agree on the sign. They span 0.086, or 8% of their mean size.", "sites": [{"height_ang": -1.13, "segregation_energy_eV": {"r2SCAN": -1.093, "PBEsol": -1.007, "RPBE": -1.017}, "r2SCAN": {"without_the_guest": {"stacking": "cubic", "neighbours_ang": "3 Os at 2.678, 6 Os at 2.738, 3 Os at 2.753", "bader_charge_e": -0.02}, "neighbours_ang": "1 Os at 2.765, 2 Os at 2.772, 2 Os at 2.802, 1 Os at 2.807, 6 Os at 2.847", "move_off_the_site_ang": 0.05, "bader_charge_e": 0.28, "segregation_on_the_coarser_mesh_eV": -1.129}}, {"height_ang": -3.29, "segregation_energy_eV": {"r2SCAN": -0.352, "PBEsol": -0.325, "RPBE": -0.33}, "r2SCAN": {"without_the_guest": {"stacking": "hexagonal", "neighbours_ang": "3 Os at 2.661, 3 Os at 2.678, 6 Os at 2.738", "bader_charge_e": 0.02}, "neighbours_ang": "6 Os at 2.766, 6 Os at 2.792", "move_off_the_site_ang": 0.05, "bader_charge_e": 0.36, "segregation_on_the_coarser_mesh_eV": -0.368}}, {"height_ang": -5.43, "segregation_energy_eV": {"r2SCAN": 0.071}, "r2SCAN": {"without_the_guest": {"stacking": "hexagonal", "neighbours_ang": "3 Os at 2.661, 3 Os at 2.684, 6 Os at 2.738", "bader_charge_e": 0.0}, "neighbours_ang": "3 Os at 2.729, 3 Os at 2.744, 6 Os at 2.799", "move_off_the_site_ang": 0.01, "bader_charge_e": 0.39, "segregation_on_the_coarser_mesh_eV": 0.065}}, {"height_ang": -9.76, "segregation_energy_eV": {"r2SCAN": -0.035}, "r2SCAN": {"without_the_guest": {"stacking": "hexagonal", "neighbours_ang": "6 Os at 2.675, 6 Os at 2.738", "bader_charge_e": 0.0}, "neighbours_ang": "6 Os at 2.743, 6 Os at 2.798", "move_off_the_site_ang": 0.0, "bader_charge_e": 0.37, "segregation_on_the_coarser_mesh_eV": -0.02}}, {"height_ang": -11.91, "role": "the reference", "stands_at_eV": 0.0, "r2SCAN": {"without_the_guest": {"stacking": "hexagonal", "neighbours_ang": "3 Os at 2.673, 3 Os at 2.678, 6 Os at 2.738", "bader_charge_e": 0.0}, "neighbours_ang": "3 Os at 2.733, 3 Os at 2.748, 6 Os at 2.799", "move_off_the_site_ang": 0.01, "bader_charge_e": 0.38}}], "change_in_the_fault's_energy_for_each_percent_of_those_sites_mJ_per_m2": {"about": "It's an estimate for dilute guests spread at random, with no segregation. One part sums the energies on the 6 atomic planes of Os nearest the fault, and is uncertain by about 5.2, from the reference alone. The other is from the fault's own stress, as each per cent changes the lattice by +0.132%, taken as alike along all axes.", "r2SCAN": -61.0, "its_parts": {"from_the_sites": -67.8, "from_the_lattice": 6.8}}, "relaxation_volume_at_the_reference_from_the_cell's_pressure_r2SCAN_ang3": 5.6, "clean_fault_r2SCAN": {"energy_mJ_per_m2": 810, "expansion_along_the_normal_ang": 0.08, "volume_for_each_site_ang3": 14.06}, "perfect_crystal_r2SCAN": {"space_group": "P6_3/mmc (194)", "unstrained_cell_to_which_the_indices_refer": {"a_ang": 2.738, "b_ang": 2.738, "c_ang": 4.318, "alpha": 90.0, "beta": 90.0, "gamma": 120.0}, "bulk_modulus_at_fixed_shape_and_sites_GPa": 427}, "structures_r2SCAN": {"about": "The atoms are those nearest the guest, in Å from it, with z along the fault's normal.", "cell_ang": [[8.214, -4.743, 0.0], [0.0, 9.485, 0.0], [-1.369, -0.79, 25.987]], "at_a_height_of_-1.13_ang": ["Te 0.000 0.000 0.000", "Os -1.383 -0.798 -2.257", "Os 0.005 1.608 -2.259", "Os 1.395 -0.799 -2.259", "Os 0.006 -1.646 2.267", "Os -1.423 0.828 2.267", "Os 1.435 0.829 2.265", "Os 1.437 -2.457 -0.040", "Os -1.409 2.473 -0.040", "Os 1.412 2.473 -0.038", "Os 2.848 -0.014 -0.038", "Os -1.436 -2.459 -0.040", "Os -2.848 -0.014 -0.040", "Os -2.712 -1.566 2.192", "Os 2.722 -1.567 2.190", "Os 0.004 3.141 2.190", "Os -2.719 1.575 -2.210", "Os 0.005 -3.142 -2.210", "Os 2.729 1.575 -2.211", "Os 0.004 0.002 -4.364", "Os -1.370 -0.791 4.379", "Os 0.002 1.584 4.379", "Os 1.373 -0.790 4.379", "Os -1.337 -3.933 2.210", "Os -4.074 0.809 2.210", "Os 1.351 -3.936 2.207", "Os -2.733 3.138 2.207", "Os -1.364 3.955 -2.232", "Os 2.743 -3.158 -2.232", "Os 4.108 2.372 -0.062"], "at_the_reference": ["Te 0.000 0.000 0.000", "Os 1.399 0.808 2.203", "Os -0.001 -1.618 2.204", "Os -1.402 0.808 2.204", "Os 0.000 -1.613 -2.225", "Os -1.396 0.807 -2.225", "Os 1.398 0.807 -2.225", "Os -1.412 -2.416 -0.009", "Os 1.413 -2.416 -0.009", "Os -2.799 -0.015 -0.009", "Os -1.386 2.432 -0.009", "Os 1.387 2.432 -0.009", "Os 2.800 -0.015 -0.009", "Os 2.735 -1.580 2.153", "Os -0.001 3.159 2.153", "Os -2.737 -1.580 2.153", "Os -2.735 -1.579 -2.176", "Os 2.735 -1.579 -2.176", "Os 0.000 3.159 -2.176", "Os -0.001 0.000 4.301", "Os 0.001 0.001 -4.321", "Os 1.366 -3.955 2.163", "Os -2.742 3.160 2.163", "Os -1.367 -3.955 2.164", "Os -4.109 0.794 2.164", "Os 1.369 -3.956 -2.186", "Os -2.741 3.163 -2.186", "Os 2.742 3.163 -2.186", "Os 4.110 0.794 -2.186", "Os 4.102 2.368 -0.009"]}, "notes_on_the_results": {"doubts": ["The two farthest sites differ by 0.035 eV, or 3% of the largest energy near the fault, so the reference is that uncertain."]}, "run_times": ["r²SCAN relaxation of the perfect crystal, in the DFT code (2 atoms): 24 s on 8 vCPUs (AMD EPYC).", "r²SCAN relaxation of a fault, with single points of it and of the perfect crystal, in the DFT code (12 atoms): 602 s on 16 vCPUs (AMD EPYC 9755).", "a search of a guest's sites and forms on the learned potential PET-MAD (144 atoms): 55 s on 16 vCPUs (Intel Xeon).", "r²SCAN runs of the wide cell without a guest, in the DFT code, 2 runs (144 atoms): 824 to 1,464 s each on 16 vCPUs (AMD EPYC 9755, Intel Xeon).", "r²SCAN relaxation and single point of a guest at one site, in the DFT code, 5 runs (144 atoms): 4,105 to 5,954 s each on 16 vCPUs (AMD EPYC, Intel Xeon, Intel Xeon 6975P-C).", "PBEsol search for the perfect crystal's volume, in the DFT code (2 atoms): 12 s on 8 vCPUs (AMD EPYC).", "PBEsol single points on r²SCAN's structures, in the DFT code, 3 runs (144 atoms): 1,053 to 1,863 s each on 16 vCPUs (AMD EPYC 9755, Intel Xeon).", "RPBE search for the perfect crystal's volume, in the DFT code (2 atoms): 15 s on 8 vCPUs (AMD EPYC).", "RPBE single points on r²SCAN's structures, in the DFT code, 3 runs (144 atoms): 890 to 1,238 s each on 16 vCPUs (AMD EPYC 9755, Intel Xeon 6975P-C)."]}